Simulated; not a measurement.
{"formula": "Li2Sc2TiS6", "space_group": "C2/m", "property": "Bader charges", "method": {"name": "r²SCAN, with Bader's analysis of the density", "program": "our DFT code", "known_error": "In our tests on over 100 crystals, our DFT code's and VASP's mean charges of an element differed by 0.01 e in the median, and by about 0.3 e at most, in perchlorates, where our DFT code's match a calculation with all the electrons."}, "notes": ["A Bader charge is not an oxidation state: in a salt it's usually smaller, and in an alloy it also counts how the atoms share the space.", "Our own script averages the atoms' charges, and gives any maximum of the density on a bond between two like atoms of a non-metal or metalloid to those atoms.", "The remaining notes are on the crystal's structure and ground state.", "The gap in r²SCAN is typically 20 to 30% too narrow, by our tests."], "structure": {"cell": {"a": 6.299, "b": 10.823, "c": 6.431, "beta": 108.58}, "sites": [["Li", "4g", 0, 0.1653, 0], ["Sc", "4h", 0, 0.3334, 0.5], ["Ti", "2c", 0, 0, 0.5], ["S", "4i", 0.2402, 0, 0.2679], ["S", "8j", 0.2354, 0.1608, 0.7335]], "relaxed_in": "r²SCAN", "starting_structure": "a calculated one from the Alexandria database"}, "values": {"mean_charges_e": {"Li": 0.91, "Sc": 1.86, "Ti": 1.92, "S": -1.24}, "mean_basin_volumes_Å3": {"Li": 3.7, "Sc": 9.8, "Ti": 8.9, "S": 28.6}}, "ground_state": {"method": "r²SCAN", "program": "our DFT code", "energy_above_hull_meV_per_atom": 24, "magnetic_order": "none"}, "run_times": {"this_property": ["Our DFT code, r²SCAN single point with Bader charges (11 atoms, 192 k-points): 28 s on 4 vCPUs (Intel Xeon)."]}}